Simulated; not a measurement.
{"formula": "Ti4CBi2N", "space_group": "P-3m1", "property": "relaxed structure and formation energy", "method": {"name": "r²SCAN", "program": "dft", "known_error": "On compounds other than oxides and halides in our tests, it missed measured formation enthalpies by 0.06 eV per atom and volumes by 1.6% on average. Its competing phases and elements may have used any of our builds. Put on one zero, their energies agreed within 0.13 meV per atom in nine of ten, but about one magnetic run in fifty ended in another state."}, "notes": ["A learned potential took the relaxation's first steps, and DFT finished it. No distortion of lower symmetry was looked for, except any that an order of spins or orbitals brings, so the crystal may be unstable against one.", "The values with spin–orbit coupling rest on a further run, with no atom moved. All the others leave it out. In our tests on four compounds of Pb, formation energies lay 0.12 eV per atom below measured enthalpies on average without the coupling, and 0.03 below with it.", "The hull is built from a list of measured and predicted phases of these elements, in the same method. Most of those were relaxed by a learned potential and then loosely by DFT, which in a few left the potential's cell as it was.", "In our tests the cohesive energies of 22 transition metals missed by 0.4 eV per atom on average, and a compound carries its elements' errors in proportion.", "Without spin–orbit coupling, which lowers free atoms of Tl, Pb, Bi and Po, the cohesive energy is too high.", "The states at the Fermi level are averaged over about 0.1 eV.", "A label such as Ti1 counts that element's sites, in the structure's order.", "Our list of phases has no other structure of this formula, so none was compared."], "caution": "Some of these results are doubtful; see the notes after them.", "structure": {"cell": {"a": 3.294, "c": 13.321}, "sites": [["Ti", "2d", "1/3", "2/3", 0.0777], ["Ti", "2d", "1/3", "2/3", 0.4282], ["C", "1a", 0, 0, 0], ["Bi", "2d", "1/3", "2/3", 0.7463], ["N", "1b", 0, 0, 0.5]], "relaxed_in": "r²SCAN", "before_relaxation": {"source": "a calculated one from the Open Quantum Materials Database", "space_group": "P-3m1", "cell": {"a": 3.3, "c": 13.372}, "sites": [["Ti", "2d", "1/3", "2/3", 0.077], ["Ti", "2d", "1/3", "2/3", 0.4281], ["C", "1a", 0, 0, 0], ["Bi", "2d", "1/3", "2/3", 0.7468], ["N", "1b", 0, 0, 0.5]]}}, "values": {"formation_energy_eV_per_atom": -0.795, "energy_above_hull_meV_per_atom": 102, "cohesive_energy_eV_per_atom": 5.26, "band_gap_eV": 0.0, "states_at_fermi_level_per_eV_per_atom": 0.63, "unenhanced_sommerfeld_coefficient_mJ_per_K2_per_mol_of_atoms": 1.49, "density_g_per_cm3": 8.43, "volume_Å3_per_atom": 15.65, "magnetic_order": "none", "kind_of_order_is_decided_in_this_method": false, "list_of_orders": [{"order": "parallel spins", "energy_meV_per_magnetic_atom": -4.1}, {"order": "no moments", "energy_meV_per_magnetic_atom": 0}], "formation_energy_with_spin_orbit_eV_per_atom": -0.775, "band_gap_with_spin_orbit_eV": 0.0, "states_at_fermi_level_with_spin_orbit_per_eV_per_atom": 0.64, "dimensions_of_bonding": 3, "is_polar": false, "nearest_neighbours_Å": {"Ti–N": 2.13, "Ti–C": 2.17, "Ti–Bi": 3.0}, "neighbours": {"Ti1": "3 C at 2.17 Å, 9 Ti (3 at 2.81 and 6 at 3.29 Å) and 3 Bi at 3.02 Å", "Ti2": "3 N at 2.13 Å, 9 Ti (3 at 2.70 and 6 at 3.29 Å) and 3 Bi at 3.00 Å", "C": "6 Ti at 2.17 Å [CTi₆ octahedron, angles 81 to 99°]", "Bi": "6 Ti (3 at 3.00 and 3 at 3.02 Å) and 6 Bi at 3.29 Å [anticuboctahedron]", "N": "6 Ti at 2.13 Å [NTi₆ octahedron, angles 79 to 101°]"}, "lowest_mixture_of_other_formulas": [{"formula": "Ti6C3N2", "space_group": "C2/m", "share_of_atoms": 0.458, "formation_energy_eV_per_atom": -1.376, "structure_is_by_analogy": true}, {"formula": "Ti8Bi9", "space_group": "P4/nmm", "share_of_atoms": 0.364, "formation_energy_eV_per_atom": -0.227, "structure_is_from": "the Materials Project"}, {"formula": "Ti6N5", "space_group": "C2/m", "share_of_atoms": 0.092, "formation_energy_eV_per_atom": -1.854, "structure_is_from": "Alexandria"}, {"formula": "TiBi2", "space_group": "I4/mcm", "share_of_atoms": 0.086, "formation_energy_eV_per_atom": -0.164, "structure_is_by_analogy": true}], "energy_above_that_mixture_meV_per_atom": 102}, "notes_on_the_results": {"notes": ["Through its 3 C, Ti1 shares edges with 3 Ti, and corners with 9 Ti (Ti–C–Ti 99 to 180°). Through its 3 N, Ti2 shares edges with 3 Ti, and corners with 9 Ti (Ti–N–Ti 101 to 180°). That count leaves out Bi.", "The formation energy is relative to ω-Ti (lower in r²SCAN than its usual form), graphite, rhombohedral Bi and N₂ molecules.", "The magnetic order is undecided, since the lowest states are too close to rank with confidence. One of them has a net moment of 0.5 μB per formula unit, and the values are for another.", "This is the lowest state found from seven collinear starts. The list's distances and energies, per magnetic atom, are from rougher runs with fewer k-points, on the structure relaxed from parallel spins. The differences below zero are too small for those runs to tell, and the lowest had no final run. The atoms that count as magnetic here are half of the Ti."]}, "run_times": {"relaxation_and_ground_state": ["The learned potential PET-MAD, first guess at the structure, which DFT may not use (8 atoms): 13 s on 4 vCPUs (AMD EPYC).", "r²SCAN single point, 9 runs: from 7 s (8 atoms, 324 k-points, spin-polarised, light settings) to 22 s (8 atoms, 900 k-points) on 4 vCPUs (AMD EPYC), summing to 1.8 min.", "r²SCAN single point, 2 runs (16 atoms, spin-polarised, light settings): 15 s (162 k-points) and 16 s (144 k-points) on 16 vCPUs (AMD EPYC).", "r²SCAN relaxation, 2 runs (8 atoms): 10 s (900 k-points, 6 steps) and 11 s (363 k-points, 5 steps) on 16 vCPUs.", "r²SCAN single point with band energies (8 atoms, 432 k-points, bands at 221 k-points): 7 s on 16 vCPUs (AMD EPYC).", "r²SCAN single point with density of states (8 atoms, 225 k-points, 1,800-point k-mesh for the density of states): 20 s on 4 vCPUs (AMD EPYC).", "r²SCAN+SOC single point with density of states (8 atoms, 225 k-points, 1,800-point k-mesh for the density of states): 20 s on 16 vCPUs (AMD EPYC).", "Together these used 30 vCPU-minutes."]}}